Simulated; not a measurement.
{"formula": "RbAlTi3O8", "space_group": "Cm", "property": "relaxed structure and formation energy", "method": {"name": "r²SCAN", "program": "dft", "known_error": "On oxides and halides in our tests, it missed measured formation enthalpies by 0.07 eV per atom and volumes by 1% on average. Its competing phases and elements may have used any of our builds. Put on one zero, their energies agreed within 0.13 meV per atom in nine of ten, but about one magnetic run in fifty ended in another state."}, "notes": ["A learned potential took the relaxation's first steps, and DFT finished it. No distortion of lower symmetry was looked for, except any that an order of spins or orbitals brings, so the crystal may be unstable against one.", "The hull is built from a list of measured and predicted phases of these elements, in the same method. Most of those were relaxed by a learned potential and then loosely by DFT, which in a few left the potential's cell as it was.", "In our tests the cohesive energies of 22 transition metals missed by 0.4 eV per atom on average, and a compound carries its elements' errors in proportion.", "A label such as Ti1 counts that element's sites, in the structure's order.", "The formation energy is relative to bcc Rb, fcc Al, ω-Ti (lower in r²SCAN than its usual form) and O₂ molecules.", "Our list of phases has no other structure of this formula, so none was compared.", "The relaxed crystal is itself among the listed phases, one from the Materials Project.", "In a wide-gap oxide of Ti, V, Nb, Ta, Mo or W, the gap in r²SCAN is typically 0 to 15% below the measured edge of absorption, by our tests."], "values": {"formation_energy_eV_per_atom": -3.188, "energy_above_hull_meV_per_atom": 21, "cohesive_energy_eV_per_atom": 6.35, "band_gap_eV": 3.04, "gap_is_direct": false, "least_direct_gap_eV": 3.07, "density_g_per_cm3": 4.28, "volume_Å3_per_atom": 11.45, "magnetic_order": "none", "dimensions_of_bonding": 3, "is_polar": true, "nearest_neighbours_Å": {"Ti–O": 1.85, "Al–O": 1.86, "Rb–Rb": 2.96}, "neighbours": {"Rb": "2 Rb at 2.96 Å and 12 O at 2.96 to 3.45 Å", "Al": "6 O (1 at 1.86, 2 at 1.92 and 3 at 1.95 Å) [AlO₆ octahedron, angles 80 to 101°]", "Ti1, Ti2 and Ti3": "6 O at 1.85 to 2.07 Å [TiO₆ octahedron, uneven bonds, angles 78 to 99°]", "O1 and O3": "3 Ti at 1.94 to 2.02 Å and 1 Rb at 3.31 to 3.34 Å", "O2 and O7": "3 Ti at 1.97 to 2.07 Å and 2 Rb at 2.98 to 2.99 Å", "O4": "1 Al at 1.95 Å, 2 Ti at 1.96 Å and 2 Rb at 2.98 Å", "O5": "1 Ti at 1.88 Å, 2 Al at 1.95 Å and 2 Rb at 2.96 Å", "O6": "1 Ti at 1.85 Å, 2 Al at 1.92 Å and 1 Rb at 3.45 Å", "O8": "1 Al at 1.86 Å, 2 Ti at 1.95 Å and 1 Rb at 3.37 Å"}, "shortest_distances_of_other_pairs_Å": {"Al–Ti": 2.92, "Al–Al": 2.96, "Ti–Ti": 2.96, "Rb–Al": 3.66, "Rb–Ti": 3.69}, "lowest_mixture_of_other_formulas": [{"formula": "Rb2Ti6O13", "space_group": "C2/m", "share_of_atoms": 0.808, "formation_energy_eV_per_atom": -3.185, "structure_is_from": "the Materials Project"}, {"formula": "Al2O3", "space_group": "R-3c", "share_of_atoms": 0.192, "formation_energy_eV_per_atom": -3.308, "structure_is_from": "the Materials Project"}], "energy_above_that_mixture_meV_per_atom": 21}, "structure": {"cell": {"a": 14.151, "b": 2.962, "c": 10.015, "beta": 134.81}, "sites": [["Rb", "2a", 0, 0, 0], ["Al", "2a", 0.1464, 0, 0.8112], ["Ti", "2a", 0.3352, 0, 0.4891], ["Ti", "2a", 0.6585, 0, 0.5168], ["Ti", "2a", 0.8345, 0, 0.164], ["O", "2a", 0.0359, 0, 0.3675], ["O", "2a", 0.292, 0, 0.6401], ["O", "2a", 0.3276, 0, 0.2872], ["O", "2a", 0.3372, 0, 0.0386], ["O", "2a", 0.6506, 0, 0.9427], ["O", "2a", 0.6593, 0, 0.7024], ["O", "2a", 0.7058, 0, 0.3624], ["O", "2a", 0.9607, 0, 0.6266]], "relaxed_in": "r²SCAN", "before_relaxation": {"source": "a calculated one from the Materials Project", "space_group": "P1", "cell": {"a": 2.984, "b": 7.318, "c": 7.332, "alpha": 87.68, "beta": 78.37, "gamma": 78.28}, "sites": [["Rb", "1a", 0, 0, 0], ["Al", "1a", 0.1051, 0.5191, 0.1887], ["Ti", "1a", 0.2674, 0.8194, 0.5126], ["Ti", "1a", 0.6085, 0.2002, 0.4827], ["Ti", "1a", 0.7767, 0.4951, 0.8354], ["O", "1a", 0.252, 0.0559, 0.3613], ["O", "1a", 0.2868, 0.6338, 0.7139], ["O", "1a", 0.2977, 0.3651, 0.9602], ["O", "1a", 0.6131, 0.6398, 0.0585], ["O", "1a", 0.619, 0.3829, 0.2975], ["O", "1a", 0.6696, 0.9509, 0.6384], ["O", "1a", 0.922, 0.7052, 0.3734], ["O", "1a", 0.9953, 0.2952, 0.633]]}}, "notes_on_the_results": {"notes": ["The crystal's relaxation began in space group P1 with 13 atoms in the primitive cell, and ended within 0.03 Å of the higher symmetry of space group Cm.", "Through its 6 O, Al shares edges with 2 Al and 2 Ti, and corners with 4 Ti. Through their 6 O, Ti1 and Ti2 each share edges with 4 Ti, and corners with 2 Al and 2 Ti (Ti–O–Ti 129 to 131°). Through its 6 O, Ti3 shares edges with 2 Al and 2 Ti, and corners with 4 Ti (Ti–O–Ti 129 to 131°). That count leaves out Rb.", "No moments survive from a start with parallel spins.", "The band gap is indirect, from a point near k = (0.69, 0, −0.39) to Γ. The least direct gap lies at a point near k = (0.69, 0, −0.39). Here k is in the reciprocal axes of the conventional cell."]}, "run_times": {"relaxation_and_ground_state": ["The learned potential PET-MAD, first guess at the structure, which DFT may not use (13 atoms): 12 s on 4 vCPUs (AMD EPYC).", "r²SCAN single point (13 atoms, 72 k-points, spin-polarised): 27 s on 4 vCPUs (AMD EPYC).", "r²SCAN relaxation, 2 runs (13 atoms, 72 k-points, 7 steps): 19 to 30 s each on 4 vCPUs.", "r²SCAN relaxation (13 atoms, 312 k-points, 2 steps): 9 s on 16 vCPUs (AMD EPYC).", "r²SCAN single point with band energies, 3 runs (13 atoms, 72 k-points): from 21 s (bands at 15 k-points) to 52 s (bands at 197 k-points) on 4 vCPUs (Intel Xeon), summing to 1.9 min.", "Together these used 16 vCPU-minutes."]}}